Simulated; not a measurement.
{"formula": "Ti5Co4Zn", "space_group": "P4/mmm", "property": "relaxed structure and formation energy", "method": {"name": "r²SCAN", "program": "dft", "known_error": "On magnetic metals in our tests, it missed measured formation enthalpies by 0.08 eV per atom and volumes by 2% on average. Its competing phases and elements may have used any of our builds. Put on one zero, their energies agreed within 0.13 meV per atom in nine of ten, but about one magnetic run in fifty ended in another state."}, "notes": ["A learned potential took the relaxation's first steps, and DFT finished it. No distortion of lower symmetry was looked for, except any that an order of spins or orbitals brings, so the crystal may be unstable against one.", "The hull is built from a list of measured and predicted phases of these elements, in the same method. Most of those were relaxed by a learned potential and then loosely by DFT, which in a few left the potential's cell as it was.", "In our tests the cohesive energies of 22 transition metals missed by 0.4 eV per atom on average, and a compound carries its elements' errors in proportion.", "The states at the Fermi level are averaged over about 0.1 eV.", "A label such as Ti1 counts that element's sites, in the structure's order.", "The formation energy is relative to ω-Ti (lower in r²SCAN than its usual form), ferromagnetic fcc Co (lower in r²SCAN than its usual form) and hcp Zn.", "Our list of phases has no other structure of this formula, so none was compared.", "r²SCAN puts the magnetic metals Cr, Fe and Co too low in energy beside many of their compounds, so one that has been made can seem unstable, most of all where that element is among its competing phases. In our tests, the formation energies of CoSb, Co₂P, Zr₂Co, HfCo₂, FeGe, FeSi and Cr₃Si lay about 0.1 to 0.2 eV per atom above measured ones, but those of Pt's alloys with Cr or Fe (CrPt₃, FePt, FePt₃ and Fe₃Pt) lay about as far below.", "r²SCAN can give a metal moments that are too large, or that the real one lacks, and can choose the wrong order."], "structure": {"cell": {"a": 3, "c": 15.26}, "sites": [["Ti", "1a", 0, 0, 0], ["Ti", "2g", 0, 0, 0.1951], ["Ti", "2g", 0, 0, 0.3897], ["Co", "2h", 0.5, 0.5, 0.0973], ["Co", "2h", 0.5, 0.5, 0.2927], ["Zn", "1d", 0.5, 0.5, 0.5]], "relaxed_in": "r²SCAN", "before_relaxation": {"source": "a calculated one from the Alexandria database", "space_group": "P4/mmm", "cell": {"a": 3.002, "c": 15.052}, "sites": [["Ti", "1a", 0, 0, 0], ["Ti", "2g", 0, 0, 0.1936], ["Ti", "2g", 0, 0, 0.3866], ["Co", "2h", 0.5, 0.5, 0.0957], ["Co", "2h", 0.5, 0.5, 0.29], ["Zn", "1d", 0.5, 0.5, 0.5]]}}, "values": {"formation_energy_eV_per_atom": -0.364, "energy_above_hull_meV_per_atom": 15, "cohesive_energy_eV_per_atom": 4.74, "band_gap_eV": 0.0, "states_at_fermi_level_per_eV_per_atom": 0.61, "unenhanced_sommerfeld_coefficient_mJ_per_K2_per_mol_of_atoms": 1.43, "density_g_per_cm3": 6.53, "volume_Å3_per_atom": 13.73, "magnetic_order": "antiferromagnetic", "kind_of_order_is_decided_in_this_method": true, "net_moment_μB_per_formula_unit": 0.0, "dimensions_of_bonding": 3, "is_polar": false, "nearest_neighbours_Å": {"Ti–Co": 2.59, "Ti–Zn": 2.71}, "neighbours": {"Ti1": "8 Co at 2.59 Å and 6 Ti (2 at 2.98 and 4 at 3.00 Å)", "Ti2": "8 Co at 2.59 Å and 6 Ti (1 at 2.97, 1 at 2.98 and 4 at 3.00 Å)", "Ti3": "4 Co at 2.59 Å, 4 Zn at 2.71 Å and 6 Ti (1 at 2.97, 4 at 3.00 and 1 at 3.37 Å)", "Co1": "8 Ti at 2.59 Å and 6 Co (1 at 2.97, 1 at 2.98 and 4 at 3.00 Å)", "Co2": "8 Ti at 2.59 Å and 5 Co (1 at 2.98 and 4 at 3.00 Å)", "Zn": "8 Ti at 2.71 Å and 4 Zn at 3.00 Å"}, "shortest_distances_of_other_pairs_Å": {"Co–Zn": 3.16}, "lowest_mixture_of_other_formulas": [{"formula": "TiCo", "space_group": "Pm-3m", "share_of_atoms": 0.8, "formation_energy_eV_per_atom": -0.408, "structure_is_from": "the Materials Project"}, {"formula": "TiZn", "space_group": "P4/mmm", "share_of_atoms": 0.2, "formation_energy_eV_per_atom": -0.263, "structure_is_by_analogy": true}], "energy_above_that_mixture_meV_per_atom": 15}, "run_times": {"relaxation_and_ground_state": ["The learned potential PET-OMat, first guess at the structure, which DFT may not use (10 atoms): 10 s on 4 vCPUs (AMD EPYC).", "r²SCAN single point, 11 runs (10 atoms): from 10 s (324 k-points, light settings) to 44 s (324 k-points, spin-polarised, light settings) on 4 vCPUs (AMD EPYC), summing to 4.6 min.", "r²SCAN single point, 24 runs (spin-polarised): from 9 s (20 atoms, 162 k-points, light settings) to 1.7 min (40 atoms, 168 k-points) on 16 vCPUs (AMD EPYC), summing to 9.5 min.", "r²SCAN relaxation, 3 runs (spin-polarised): from 20 s (10 atoms, 324 k-points, 6 steps) to 2.3 min (40 atoms, 84 k-points, 5 steps) on 16 vCPUs (AMD EPYC), summing to 3.5 min.", "r²SCAN single point with band energies (20 atoms, 338 k-points, bands at 126 k-points, spin-polarised): 48 s on 16 vCPUs (AMD EPYC).", "Together these used 4.0 vCPU-hours."]}}